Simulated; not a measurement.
{"series": "The resistivity of P paired with a vacancy or a displaced atom in conductors for wiring", "what_changes": "the conductor, and the pair", "about": "These values are gathered from the members' own records, and the series may have further members that aren't given here. A pair of members is compared in the methods that have both. The methods disagree on it if two put it in opposite orders, each by more than any stated margin, and it's otherwise too close to tell if one is within that margin. Signs are counted likewise. A percentage is null where the mean size is within the margin. Agreement between methods doesn't show that they're right.", "quantities": [{"quantity": "the added resistivity in the dilute limit, in µΩ·cm per at.%, as a mean over directions", "methods_and_checks": ["The cold residual resistivity of a lone relaxed defect, by plane-wave PAW DFT, with no spin–orbit coupling. This method passed its lab check on elemental metals. The main method differed from the measured residual resistivities of 67 solutes and vacancies, in 12 elemental metals, by 30% on average, where our limit for passing is 35%. The 6 vacancies were off by a factor of 1.6 on average (5 too high), and the 12 solutes in cobalt by a factor of 1.6 on average (11 too low). The worst was a magnetic solute, too low by a factor of 4.9 in r²SCAN, but within a quarter in three other functionals. The main method differed from 6 less certain values, among them Ru's only two, by a factor of 2.3 on average. We found no measurement for Rh, Ir or a compound."], "members": [{"member": "NiSi: P on one of Si's sites, near Si on the Ni site", "r²SCAN": 24.9, "PBEsol": 24.4, "RPBE": 24.8, "LAK": 25.6}, {"member": "RuAl: P on one of Al's sites, near Al on the Ru site", "note": "Its r²SCAN energy of formation is about 0.3 eV lower than in the small cell, and so may not have converged.", "r²SCAN": 9.43, "PBEsol": 9.41, "RPBE": 9.54, "LAK": 9.49}, {"member": "TiSi2: P on one of Si's sites, near Si on the Ti site", "note": "Another form lies within 0.04 eV, and may be the real one.", "r²SCAN": 25.7, "PBEsol": 26.1, "RPBE": 26.3, "LAK": 25.0}, {"member": "Co2Si: P on one of Si's sites, near Si on the Co site 4c (number 1)"}, {"member": "Co2Si: P on one of Si's sites, near Si on the Co site 4c (number 2)"}, {"member": "NbSi2: P on one of Si's sites, near Si on the Nb site", "note": "A host atom has moved 2.96 Å from its site, so the method is less reliable for it. Another form lies within 0.04 eV, and may be the real one.", "r²SCAN": 65.3, "PBEsol": 63.5, "RPBE": 65.3, "LAK": 66.0}, {"member": "Ni2Si: P on one of Si's sites, near Si on the Ni site 4c (number 1)", "r²SCAN": 28.1, "PBEsol": 28.1, "RPBE": 28.6, "LAK": 29.3}, {"member": "Ni2Si: P on one of Si's sites, near Si on the Ni site 4c (number 2)", "note": "In r²SCAN the pair is hardly bound, if at all, as its energy is +0.08 eV against two separate defects, P on the Si site and Si on the Ni site 4c (number 2). Another form lies within 0.04 eV, and may be the real one.", "r²SCAN": 25.5, "PBEsol": 25.5, "RPBE": 25.8, "LAK": 26.5}, {"member": "NiSi2: P on one of Si's sites, near Si on the Ni site", "note": "By our own energies silicon separates from this compound before it reaches its exact composition. Even beside silicon, Ni would occupy more than 2% of the Si sites at 400 °C in r²SCAN and RPBE, though not in PBEsol, so the real crystal may never be dilute in its defects.", "r²SCAN": 22.0, "PBEsol": 20.2, "RPBE": 19.5, "LAK": 22.6}, {"member": "ZrSi2: P on one of Si's sites, near Si on the Zr site", "r²SCAN": 16.4, "PBEsol": 16.2, "RPBE": 16.4, "LAK": 16.5}]}]}